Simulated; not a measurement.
{"material": "P6₃/mmc Cd(10-11) on P-62m Pd₂Ge(10-11)", "family": "joints between two conductors", "design": {"substrate": "Pd2Ge", "film": "Cd", "fit": 1}, "method": "One abrupt interface between two stoichiometric slabs in vacuum, at 0 K, with the film strained to the substrate. Indices are on the axes of each space group's standard setting. Each crystal was relaxed beforehand in r²SCAN+rVV10 in VASP. The learned potential PET-MAD ranked its faces and endings, and with D3 chose the arrangement, and but for magnetic metals and some other magnets set the film's thinning and inner displacements and each slab's far face, which DFT holds as they are. r²SCAN+rVV10 in our DFT code (PAW, 480 eV, dipole correction) relaxed up to 6 Å on each side of the interface, and the same atoms of each slab alone, for up to three pairs of endings. The values are those of the pair with the highest work of separation less the cost of its two cuts, which is the potential's less what the bare slabs gain in DFT.", "check_against_measurements": {"summary": "The works were compared with published values for 30 pairs. The 6 pairs of solid elements, whose values rest on estimated surface energies, were 0.27 J/m² off (root mean square), but the 24 of a metal on a carbide, nitride or boride, mostly measured as liquid drops and then raised by 28% (the median by which the solid metals' calculated surface energies exceed their liquids' measured surface tensions), were 1.3 J/m² too high on average, and their differences hardly beat predicting none (1.15 against 1.26 J/m²). The work functions of 41 faces, nearly all of elements, were 0.31 eV off, and 0.11 eV too low on average. Works between other compounds, and the distance, are unchecked. About a fifth of the library was added after this comparison: most of its magnets, ordered alloys and semimetals, every crystal of over 24 atoms, and those with Pr, Nd or a noble gas.", "properties": {"work of separation": {"bar": "missed, with an error in a change of 1.18 J/m², against a bar of 0.45 and 1.44 for predicting no change", "least_change_taken_as_resolved": "1.45 J/m²"}, "contact potential": {"bar": "missed, with an error in a change of 0.41 eV, against a bar of 0.30 and 0.82 for predicting no change", "least_change_taken_as_resolved": "0.45 eV"}}}, "warnings": ["Nothing tests how far the two crystals would react in time, or whether this interface could be grown. Other faces, endings or oxygen contents can give very different values."], "substrate": {"formula": "Pd2Ge", "space_group": "P-62m", "lattice_lengths_A": [6.668, 6.668, 3.485], "face": "(10-11)", "cells_in_the_ending": 1, "outer_planes_before_relaxing": "Pd, Pd at 0.3 Å, PdGe at 0.9 Å, PdGe at 1.5 Å", "on_the_relaxed_bare_face": "each element's outermost atom lies at a depth of 0.0 Å for Pd and 0.9 Å for Ge", "bare_work_function_eV": 4.55}, "film": {"formula": "Cd", "space_group": "P6_3/mmc", "lattice_lengths_A": [2.981, 2.981, 5.549], "face": "(10-11)", "cells_in_the_ending": 1, "outer_planes_before_relaxing": "Cd, Cd at 0.4 Å, Cd at 2.3 Å, Cd at 2.7 Å", "note": "The lattice lengths are the unstrained crystal's, and the bare levels the strained film's.", "bare_work_function_eV": 4.18}, "fit": "5 cells of Cd(10-11) on 2 of Pd₂Ge(10-11), with [01-1-1] along [11-2-3], in 90.0 Å² and 122 atoms; the film is strained by +1.0% and −2.4% in the plane and +0.9% along its normal", "values": {"work_of_separation_J_per_m2": 2.27, "shortest_distance_across_A": 2.65, "contact_potential_eV": -0.37}, "standard_errors": {"work_of_separation_J_per_m2": 0.03, "contact_potential_eV": 0.1, "shortest_distance_across_A": 0.03}, "definitions": {"work_of_separation_J_per_m2": "The energy to part the interface into two relaxed slabs, with the film still strained.", "shortest_distance_across_A": "The shortest distance between an atom of the substrate and one of the film.", "contact_potential_eV": "The film's work function less the substrate's, on the bare faces that join.", "standard_errors": "Rough allowances for tied endings, a field in a slab, charge in r²SCAN's bands or a semimetal's gap on the k-mesh. They aren't statistical, and leave out the method's own error."}, "search": ["the learned potential PET-MAD, with D3's dispersion, relaxed 96 placings of 6 pairs of endings, and has a work of separation of 2.42 J/m² for this one", "Pd₂Ge ends, before relaxing and in one cell of its face, in Pd, Pd at 0.3 Å, PdGe at 0.9 Å, PdGe at 1.5 Å", "Cd ends, before relaxing and in one cell of its face, in Cd, Cd at 0.4 Å, Cd at 2.3 Å, Cd at 2.7 Å"], "other_endings": ["in the same DFT with Cd ending in Cd, Cd at 2.0 Å, Cd at 2.3 Å, which ranks 0.09 J/m² behind: contact potential −0.58 eV and work of separation 2.21 J/m², with a bare work function of 3.97 eV for Cd and Cd–Pd nearest across (its joined cell's furthest atom, of Cd, moved 1.45 Å; less sure, for a rearranged joined cell and a slab that may have changed form)", "in the same DFT with Pd₂Ge ending in Pd, PdGe at 0.6 Å, PdGe at 1.2 Å, PdGe at 1.8 Å, which ranks 0.29 J/m² behind: contact potential −0.38 eV and work of separation 1.98 J/m², with a bare work function of 4.56 eV for Pd₂Ge and Cd–Pd nearest across (its joined cell's furthest atom, of Cd, moved 0.65 Å)", "another pair of endings ties with the first, in this ranking or in the potential's alone, so its values could have come first"], "bonding": "shortest distance across 2.65 Å (Cd–Pd, the film's atom first); contacts within 1.17 times their covalent radii and 0.7 Å of both atoms' shortest: Cd–Pd 27.8 per nm² at 2.65–3.12 Å, Cd–Ge 3.3 per nm² at 2.86–3.05 Å", "structure": {"cell_A": [[-3.334, 6.745, 0.0], [-10.002, -6.745, 0.0], [0.0, 0.0, 35.84]], "symbols": "Pd Pd Ge Pd Ge Ge Pd Pd Pd Pd Pd Ge Pd Ge Ge Pd Pd Pd Pd Pd Ge Pd Ge Ge Pd Pd Pd Pd Pd Ge Pd Ge Ge Pd Pd Pd Pd Pd Ge Pd Ge Ge Pd Pd Pd Pd Pd Ge Pd Ge Ge Pd Pd Pd Pd Pd Ge Pd Ge Ge Pd Pd Pd Pd Pd Ge Pd Ge Ge Pd Pd Pd Cd Cd Cd Cd Cd Cd Cd Cd Cd Cd Cd Cd Cd Cd Cd Cd Cd Cd Cd Cd Cd Cd Cd Cd Cd Cd Cd Cd Cd Cd Cd Cd Cd Cd Cd Cd Cd Cd Cd Cd Cd Cd Cd Cd Cd Cd Cd Cd Cd Cd", "substrate_atoms": 72, "positions_from_the_learned_potential_A": [[-8.69, -1.74, 6.68], [-4.18, 2.5, 7.05], [-9.91, -3.91, 7.12], [-5.97, 0.4, 7.64], [-3.28, 0.3, 7.32], [-3.33, 4.6, 8.04], [-10.95, -1.84, 8.23], [-1.84, 2.26, 8.54], [-8.25, -0.45, 9.07], [-8.7, -3.25, 9.37], [-4.15, 0.91, 9.7], [-9.96, -5.56, 10.02], [-12.61, -1.32, 10.5], [-10.03, -1.31, 10.5], [-3.33, 2.86, 10.95], [-10.9, -3.56, 11.16], [-2.04, 0.62, 11.68], [-8.22, -2.24, 11.97], [-5.36, 1.66, 12.29], [-10.88, -0.93, 12.83], [-3.34, 6.21, 12.92], [-2.65, 3.6, 13.41], [-10.0, -3.17, 13.44], [-3.34, 1.06, 13.95], [-0.94, 1.42, 14.23], [-8.57, -1.28, 14.59], [-4.88, 2.64, 14.93], [-12.24, -0.18, 15.27], [-11.0, -2.71, 15.66], [-3.39, 4.37, 16.0], [-2.65, 1.93, 16.68], [-10.07, -4.91, 16.6], [-10.07, -0.53, 16.5], [-7.67, -0.3, 17.15], [-8.92, -2.79, 17.45], [-4.97, 0.48, 17.98], [-5.36, 5.01, 6.68], [-7.51, -4.24, 7.05], [-6.58, 2.84, 7.12], [-12.64, 0.4, 7.64], [-9.95, 0.3, 7.32], [-6.67, -2.15, 8.04], [-4.28, -1.84, 8.23], [-8.51, 2.26, 8.54], [-1.58, -0.45, 9.07], [-5.37, 3.49, 9.37], [-10.81, 0.91, 9.7], [-6.63, 1.18, 10.02], [-5.95, -1.32, 10.5], [-3.36, -1.31, 10.5], [-6.66, -3.89, 10.95], [-7.57, 3.18, 11.16], [-8.7, 0.62, 11.68], [-4.88, 4.5, 11.97], [-8.69, -5.09, 12.29], [-4.2, -0.94, 12.81], [-6.65, -0.58, 12.93], [-5.97, -3.11, 13.53], [-6.67, 3.58, 13.46], [-9.98, 1.1, 13.9], [-7.51, 1.38, 14.15], [-1.9, -1.26, 14.6], [-8.27, -4.12, 14.99], [-5.44, -0.2, 15.26], [-4.19, -2.65, 15.77], [-6.72, -2.4, 16.07], [-9.19, 1.94, 16.28], [-6.6, 1.8, 16.54], [-3.18, -0.58, 16.64], [-0.8, -0.37, 17.39], [-5.3, 3.71, 17.49], [-11.33, 1.17, 17.78], [-11.15, 1.46, 29.16], [-8.26, -0.02, 28.81], [-9.29, 2.23, 26.75], [-9.12, -4.61, 26.3], [-8.92, 0.36, 24.35], [-7.37, -3.78, 23.88], [-7.24, 1.15, 22.02], [-10.31, 1.0, 21.6], [-8.05, -3.58, 19.82], [-8.76, 1.82, 19.0], [-6.48, -2.58, 29.16], [-6.93, 2.68, 28.81], [-4.63, -1.82, 26.75], [-7.79, -1.91, 26.3], [-7.59, 3.06, 24.35], [-6.02, -1.12, 23.83], [-5.95, 4.01, 22.05], [-5.57, -3.03, 21.42], [-6.82, -0.8, 19.66], [-4.33, -2.19, 18.75], [-5.15, 0.11, 29.16], [-2.26, -1.37, 28.81], [-3.29, 0.88, 26.75], [-6.45, 0.78, 26.3], [-2.92, -0.99, 24.35], [-4.74, 1.58, 23.89], [-1.35, -0.1, 22.01], [-4.41, -0.22, 21.31], [-5.76, 2.28, 19.8], [-2.58, 0.83, 19.27], [-3.81, 2.81, 29.16], [-0.93, 1.33, 28.81], [-1.96, 3.57, 26.75], [-5.12, 3.48, 26.3], [-1.59, 1.71, 24.35], [-3.39, 4.32, 23.92], [-9.97, -4.2, 21.99], [-3.1, 2.52, 21.56], [-4.15, 4.73, 19.7], [-11.51, -3.19, 18.69], [-12.48, -1.23, 29.16], [-9.6, -2.72, 28.81], [-10.63, -0.47, 26.75], [-3.79, 6.18, 26.3], [-10.26, -2.34, 24.35], [-12.08, 0.26, 23.9], [-8.53, -1.57, 22.02], [-11.67, -1.67, 21.51], [-9.59, -6.16, 19.8], [-9.86, -0.89, 19.3]], "relaxed_positions_A": [[-8.69, -1.74, 6.68], [-4.18, 2.5, 7.05], [-9.91, -3.91, 7.12], [-5.97, 0.4, 7.64], [-3.28, 0.3, 7.32], [-3.33, 4.6, 8.04], [-10.95, -1.84, 8.23], [-1.84, 2.26, 8.54], [-8.25, -0.45, 9.07], [-8.7, -3.25, 9.37], [-4.15, 0.91, 9.7], [-9.96, -5.56, 10.02], [-12.61, -1.32, 10.5], [-10.03, -1.31, 10.5], [-3.33, 2.86, 10.95], [-10.9, -3.56, 11.16], [-2.04, 0.62, 11.68], [-8.22, -2.24, 11.97], [-5.36, 1.66, 12.29], [-10.88, -0.91, 12.84], [-3.33, 6.2, 12.94], [-2.64, 3.63, 13.41], [-10.0, -3.17, 13.44], [-3.33, 1.1, 13.89], [-0.94, 1.43, 14.23], [-8.56, -1.26, 14.62], [-4.87, 2.67, 14.91], [-12.25, -0.17, 15.3], [-10.99, -2.68, 15.67], [-3.38, 4.38, 15.99], [-2.63, 1.93, 16.63], [-10.05, -4.9, 16.62], [-10.07, -0.51, 16.5], [-7.68, -0.29, 17.18], [-8.91, -2.78, 17.46], [-4.99, 0.48, 17.99], [-5.36, 5.01, 6.68], [-7.51, -4.24, 7.05], [-6.58, 2.84, 7.12], [-12.64, 0.4, 7.64], [-9.95, 0.3, 7.32], [-6.67, -2.15, 8.04], [-4.28, -1.84, 8.23], [-8.51, 2.26, 8.54], [-1.58, -0.45, 9.07], [-5.37, 3.49, 9.37], [-10.81, 0.91, 9.7], [-6.63, 1.18, 10.02], [-5.95, -1.32, 10.5], [-3.36, -1.31, 10.5], [-6.66, -3.89, 10.95], [-7.57, 3.18, 11.16], [-8.7, 0.62, 11.68], [-4.88, 4.5, 11.97], [-8.69, -5.09, 12.29], [-4.2, -0.92, 12.81], [-6.65, -0.58, 12.93], [-5.97, -3.07, 13.57], [-6.67, 3.6, 13.48], [-9.99, 1.15, 13.87], [-7.53, 1.39, 14.13], [-1.9, -1.24, 14.63], [-8.28, -4.1, 14.98], [-5.46, -0.18, 15.24], [-4.19, -2.62, 15.8], [-6.72, -2.39, 16.09], [-9.18, 1.95, 16.26], [-6.6, 1.81, 16.52], [-3.23, -0.52, 16.61], [-0.87, -0.36, 17.39], [-5.24, 3.66, 17.5], [-11.3, 1.2, 17.79], [-10.96, 1.36, 29.3], [-8.07, -0.13, 28.94], [-9.11, 2.12, 26.89], [-8.93, -4.72, 26.44], [-8.74, 0.25, 24.49], [-7.21, -3.88, 23.96], [-7.21, 1.13, 22.09], [-10.3, 0.99, 21.63], [-8.07, -3.59, 19.84], [-8.77, 1.85, 19.0], [-6.29, -2.69, 29.3], [-6.74, 2.57, 28.94], [-4.44, -1.93, 26.89], [-7.6, -2.02, 26.44], [-7.4, 2.95, 24.49], [-5.86, -1.21, 23.88], [-5.9, 3.98, 22.12], [-5.56, -3.04, 21.43], [-6.83, -0.82, 19.67], [-4.3, -2.18, 18.73], [-4.96, 0.01, 29.3], [-2.07, -1.47, 28.94], [-3.1, 0.77, 26.89], [-6.27, 0.68, 26.44], [-2.73, -1.1, 24.49], [-4.59, 1.49, 23.93], [-1.36, -0.07, 22.03], [-4.41, -0.23, 21.3], [-5.84, 2.27, 19.81], [-2.58, 0.87, 19.25], [-3.63, 2.71, 29.3], [-0.74, 1.22, 28.94], [-1.77, 3.47, 26.89], [-4.93, 3.38, 26.44], [-1.4, 1.6, 24.49], [-3.24, 4.2, 24.01], [-9.9, -4.23, 22.08], [-3.09, 2.53, 21.54], [-4.22, 4.76, 19.73], [-11.59, -3.11, 18.64], [-12.29, -1.34, 29.3], [-9.41, -2.82, 28.94], [-10.44, -0.58, 26.89], [-3.6, 6.07, 26.44], [-10.07, -2.45, 24.49], [-11.95, 0.15, 23.96], [-8.5, -1.59, 22.08], [-11.69, -1.68, 21.51], [-9.61, -6.14, 19.77], [-9.85, -0.89, 19.33]], "largest_force_eV_per_A": 0.024}, "run_times": ["structure search with the learned potential PET-MAD and D3 (122 atoms): 333 s on 16 vCPUs (AMD EPYC).", "r²SCAN+rVV10 relaxation of a slab in our DFT code, 7 runs (50 to 122 atoms): 76 to 693 s each on 16 vCPUs (AMD EPYC, Intel Xeon).", "r²SCAN+rVV10 single point of a slab in our DFT code, 7 runs (50 to 122 atoms): 96 to 430 s each on 16 vCPUs (Intel Xeon)."]}